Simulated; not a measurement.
{"formula": "ZnSnP2", "space_group": "I-42d", "property": "the elastic constants, and the bulk, shear and Young's moduli", "method": {"name": "small strains, starting from the crystal as relaxed in r²SCAN+rVV10", "program": "our DFT code", "run_in": "r²SCAN+rVV10", "as_run": ["Our DFT code strained the relaxed crystal, in r²SCAN+rVV10."], "in_general": "The cell is strained slightly along each independent direction, its atoms are relaxed, and the elastic constants are read from the stresses, in the ground state's own method and magnetic order. The moduli are Hill's means for a dense polycrystal at 0 K. They say how a perfect crystal gives at first, and nothing of when it yields or breaks. Our DFT code, VASP or ABINIT gives the forces and stresses, and our own scripts fit the constants to them. Outside our DFT code they also relax the atoms, and they correct VASP's stress for its cutoff."}, "notes": ["Our DFT code strained the relaxed crystal, in r²SCAN+rVV10."], "values": {"bulk_modulus_in_GPa": 76, "shear_modulus_in_GPa": 44, "Young's_modulus_in_GPa": 110}, "structure": {"cell": {"a": 5.631, "c": 11.283}, "sites": [["Zn", "4a", 0, 0, 0], ["Sn", "4b", 0, 0, 0.5], ["P", "8d", 0.2277, 0.25, 0.125]], "relaxed_in": "r²SCAN+rVV10", "starting_structure": "a calculated one from the Materials Project"}, "notes_on_the_results": {"notes": ["Elastic constants in GPa (atoms relaxed under strains of about 1%, x along a and y in the plane of a and b): C₁₁ = 114, C₁₂ = 56.7, C₁₃ = 56.9, C₃₃ = 116, C₄₄ = 57.4, C₆₆ = 57.1.", "A polycrystal, by Hill's mean: bulk modulus 76.1 GPa, shear modulus 43.5 GPa, Young's modulus 110 GPa, Poisson's ratio 0.26."]}, "run_times": {"this_calculation": ["Our DFT code, r²SCAN+rVV10 relaxation in a fixed cell for the elastic constants, 4 runs (8 atoms, 5×5×5 k-mesh, 5 steps): 17 to 64 s each on 16 vCPUs, summing to 2.4 min."]}}